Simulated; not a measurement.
{"material": "amorphous Hf₆₅Al₂₇Si₈ oxide", "nominal_atomic_percent": {"Al": 9.42, "Hf": 22.69, "O": 65.1, "Si": 2.79}, "how_its_cells_were_made": "The learned potential PET-MAD-S 1.6 cooled 6 melts of about 102 atoms (starting temperature 4200 to 4500 K) at 93 to 98 K/ps, with its pressure corrected to DFT's, to 45% of their starting temperature, and then to 300 K in a few ps. VASP, in r²SCAN+rVV10 without spin, then relaxed each glass's atoms and volume at 0 K. Springs kept the hot anions from pairing. So fast a quench leaves more disorder than a real glass has, and the composition may really crystallise or unmix.", "cell": "Number 4 of 6. One cell's values scatter about the glass's.", "atoms_in_the_cell": {"Al": 10, "Hf": 23, "O": 65, "Si": 2}, "structure": {"method": "A learned potential's quench, last relaxed in r²SCAN+rVV10 by our DFT code.", "cubic_cell_side_angstrom": 10.532, "positions_angstrom": {"Al": [[7.21, 4.19, 4.11], [0.4, 1.67, 6.1], [8.74, 10.48, 10.44], [1.89, 3.66, 3.62], [2.49, 5.19, 6.22], [5.83, 1.73, 4.85], [1.58, 7.23, 9.68], [3.31, 7.73, 7.22], [6.27, 9.5, 1.21], [7.3, 2.11, 1.93]], "Hf": [[7.12, 6.25, 7.08], [5.84, 1.62, 10.14], [10.48, 7.77, 6.65], [1.98, 4.41, 9.21], [9.01, 9.76, 4.04], [9.05, 7.04, 10.01], [9.67, 2.41, 3.59], [4.11, 3.76, 1.31], [3.32, 1.86, 7.61], [5.68, 9.08, 4.9], [1.52, 1.79, 0.48], [8.1, 0.35, 7.03], [3.81, 7.45, 1.84], [4.77, 5.84, 4.46], [3.88, 0.58, 2.38], [6.13, 3.3, 7.28], [2.13, 9.73, 5.37], [8.99, 3.2, 9.02], [0.31, 7.12, 3.17], [7.57, 7.17, 2.39], [5.06, 6.46, 9.64], [10.31, 4.48, 1.18], [9.89, 4.55, 6.33]], "O": [[1.99, 2.23, 9.12], [6.42, 2.75, 3.5], [2.11, 10.45, 1.2], [7.23, 2.1, 8.55], [3.74, 6.42, 6.14], [0.61, 8.41, 0.07], [9.38, 6.51, 1.57], [6.19, 4.65, 5.55], [9.43, 9.41, 6.23], [10.36, 2.88, 10.45], [8.06, 4.32, 7.46], [3.97, 0.11, 8.37], [8.72, 10.2, 8.75], [1.88, 0.89, 6.48], [2.71, 3.87, 7.33], [5.94, 7.1, 0.86], [0.7, 3.15, 5.11], [4.53, 9.31, 1.63], [10.4, 0.32, 0.46], [3.89, 9.05, 5.96], [6.25, 7.31, 5.67], [8.63, 3.49, 2.15], [8.92, 7.66, 3.86], [0.83, 8.27, 4.78], [9.63, 1.98, 7.22], [4.71, 8.07, 8.33], [6.72, 5.66, 3.31], [0.72, 5.09, 2.99], [5.92, 9.99, 9.91], [4.67, 2.31, 6.1], [0.87, 5.86, 5.99], [3.97, 4.85, 10.12], [1.75, 8.57, 7.22], [7.4, 10.16, 5.1], [8.06, 8.91, 0.64], [5.04, 0.37, 4.12], [7.38, 7.1, 8.89], [3.01, 4.65, 4.62], [4.82, 2.67, 8.72], [2.05, 3.78, 0.73], [2.52, 10.48, 3.69], [7.15, 1.97, 6.0], [0.83, 5.75, 10.39], [7.93, 1.5, 0.26], [8.81, 4.96, 10.13], [3.82, 1.73, 0.58], [3.27, 2.67, 2.9], [6.04, 0.74, 1.62], [10.36, 7.27, 8.59], [1.96, 7.65, 2.32], [10.4, 9.2, 2.47], [0.12, 4.19, 8.15], [6.84, 8.93, 2.92], [2.45, 6.34, 8.32], [8.81, 3.91, 4.72], [3.29, 7.39, 10.42], [0.72, 2.6, 2.44], [6.25, 9.91, 7.24], [4.17, 5.45, 2.44], [4.6, 7.69, 3.75], [5.67, 5.24, 8.1], [10.27, 0.74, 4.74], [6.04, 3.21, 0.87], [8.49, 0.95, 2.91], [8.98, 6.38, 6.31]], "Si": [[0.71, 9.6, 1.14], [5.22, 9.64, 8.46]]}}, "density": {"method": "The volume that VASP's r²SCAN+rVV10 gave after the learned potential's quench.", "known_error": "It was 4% from the measured density (root mean square) in 45 oxide glasses and dense films.", "g_per_cm3": 7.78}, "thermal_conductivity": {"method": "Calculated by the harmonic theory of Allen and Feldman, in r²SCAN+rVV10 without spin, by our plane-wave PAW DFT code. That relaxed the cell's atoms again at its volume, to 0.003 eV/Å, and found its force constants by perturbation theory, at 500 eV and Γ. They were interpolated to 4×4×4 wavevectors, with the long-ranged forces of the Born charges. A mode's diffusivity sums its couplings to the others by the heat flux, and we gave that sum's delta function a Gaussian's standard deviation of 1.3 meV, which is four spacings of the lower half of the modes. The modes have Bose–Einstein statistics, and the structure is frozen at every temperature. Anharmonicity, the long free paths of sound waves, any electrons' heat and a film's interfaces are left out.", "known_error": "It usually reads low, and it failed its check on films. For about 55 bulk oxide glasses at room temperature, it gave a median 0.8 of the measured value, and 0.65 to 1.1 for eight in ten. About a quarter of those were measured as diffusivities, which we multiplied by our own heat capacities. For 19 oxide and nitride films the median was 0.8 too, but that range was 0.5 to 1.6, and it predicted the changes between one laboratory's films no better than assuming none. In–Zn and In–Ga–Zn oxides read 0.45 to 0.75, and no oxide of Hf or Zr could be checked. Other temperatures are nearly unchecked, and the cold values can be much lower still, as Si₃N₄'s was at 100 K.", "at_300_k_w_per_m_k": 0.856, "along_x_y_and_z_at_300_k_w_per_m_k": [0.807, 0.853, 0.908], "by_temperature_w_per_m_k": {"100 K": 0.395, "150 K": 0.561, "200 K": 0.69, "250 K": 0.786, "300 K": 0.856, "400 K": 0.946, "500 K": 0.997, "600 K": 1.03}}, "dielectric_response": {"method": "Perturbation theory in r²SCAN+rVV10 by our DFT code, on a shifted 2×2×2 mesh, with the ions' part from the harmonic modes at Γ. One soft mode can dominate that part in a cell.", "known_error": "These weren't themselves checked against measurements. In 356 oxide cells both constants were a median 2% above those of a method in VASP, whose static constant erred by about 25% against measured oxides. That one was 1.6 to 1.8 times too high for five of nine films with much La or Zr, and only 0.4 to 0.6 of the four highest measured constants, those of Nb₂O₅, SrTa₂O₆, LaLuO₃ and a bismuth borate.", "electronic_dielectric_constant": 3.93, "static_dielectric_constant": 17.2, "mean_born_charges_e": {"Al": 3.05, "Hf": 4.88, "O": -2.31, "Si": 3.58}}, "run_times": ["r²SCAN+rVV10 relaxation, perturbation theory with a field and Allen–Feldman sums in our DFT code (100 atoms): 779 s on 16 vCPUs (AMD EPYC)."]}